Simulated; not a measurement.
{"material": "amorphous SiO₂/largely crystalline HfO₂ with an oxide layer of 50% Ga and 50% Li", "family": "dipole layers between amorphous silica and largely crystalline hafnia", "design": {"dopant": "Li", "codopant": "Ga", "share": 50}, "added_cations_1e14_per_cm2": {"Ga": 3.63, "Li": 3.63}, "method": "Learned potentials made this structure. NEP89 quenched the two films, and PET-MAD relaxed them, and then, with every mass set to 25 u, melted the middle of the stack at 5000 K, held it at 3200 K for 4.5 ps, cooled it to 1400 K in 9 ps and then to 100 K, and relaxed it. r²SCAN at 500 eV (PAW, Γ point, dipole correction) then relaxed it for up to 12 steps, towards 0.12 eV/Å. Atoms tagged 0 stayed where the potentials put them, and those tagged 2 moved as one body. The undoped stacks' and crystalline oxides' values were calculated beforehand in the DFT code, with the same PAW files. A threshold shift is the vacuum step of a blank, which is the same stack with a layer of HfO₂, less this stack's.", "check_against_measurements": "This method missed its check: for six elements, differences between mean shifts were 0.32 V off, where 0.25 was allowed and predicting no change gives 0.44. That supports a large change's direction, and not its size. The other quantities are unchecked. No measured shift was compared for Ga. No measured shift was compared for Li.", "limits": "There is no silicon channel, gate metal or fixed charge, and the layer was put at the interface by hand. The potentials have no explicit long-range electrostatics. PET-MAD's energies favour large dipoles more than r²SCAN's do, so it probably exaggerates differences between layers. The slab's free faces can set its gap. The melt's height is fixed by an assumed volume for each oxide, which the added thickness mostly repeats.", "note": "This is one small glass. Its step scatters from glass to glass by 0.6 to 1.2 V, depending on the layer, so only the mean of many is a prediction. A state's shares are as the DFT code divides it among the atoms, and another division would give other shares.", "zero_of_the_shifts": "The blank only adds HfO₂ to HfO₂, which should shift nothing, yet its vacuum step lies 0.26 ± 0.05 V from that of the stack with no layer, for an unknown cause. So the zero of these shifts is unsure by about that much, and those from the blank were mostly more negative than the measured ones.", "threshold_shift_of_all_cells_V": {"mean": -0.603, "standard_error": 0.082, "cells": 127, "mean_from_the_stack_with_no_layer": -0.336}, "r2SCAN": {"vacuum_step_hafnia_less_silica_eV": -0.371, "slab_gap_eV": 3.442, "highest_filled_state_shares": {"O": 0.95, "Si": 0.0, "Hf": 0.04, "Ga": 0.0, "Li": 0.0}, "lowest_empty_state_shares": {"O": 0.57, "Si": 0.08, "Hf": 0.06, "Ga": 0.27, "Li": 0.02}, "threshold_shift_V": -1.573, "largest_force_left_eV_per_angstrom": 0.108, "dopants": {"Ga": {"effective_coordination_number": 3.93, "oxygen_bond_angstrom": 1.863, "share_of_its_oxygens_on_Si": 0.5, "share_of_its_oxygens_on_Hf": 0.5}, "Li": {"effective_coordination_number": 3.14, "oxygen_bond_angstrom": 1.923, "share_of_its_oxygens_on_Si": 0.38, "share_of_its_oxygens_on_Hf": 0.69}}, "Si_O_Si_bridges": 42, "oxygens_on_one_Si": 12, "O_O_bonds": 0}, "structure_from_the_learned_potentials": {"cell_angstrom": [10.5, 10.5, 28.0], "elements": "O O O O O Si Si O Si Si Si Si O O O O O O Si O O O Si O Si Si O Si Si O O O O O O Si O O O O Si O O O O Si Si Si O O O Si Si Si O O O O O O O Si O O O Si O O Si Si O O Hf Hf O Hf Hf O Hf O O O O O Hf O O O O Hf O O Hf Hf Hf Hf Hf O Hf O O Hf Hf O O O O O O O O Hf O O Hf O Hf O O O O O Hf O O Hf O O O O O Hf O O O O Hf O Hf O O O Hf O O Ga Li Ga Ga O O Li Li O Ga O Li O O O", "tags": "1110001010101101001111000100110001011100111010110101001111011100011100002121211222111211111221211111222121112222222222212111111221222111211212221111111111111111", "positions_angstrom": [[7.511, 0.836, 9.748], [1.247, 7.73, 9.844], [10.094, 8.807, 13.279], [3.056, 2.138, 5.283], [9.836, 2.84, 7.576], [6.588, 8.017, 8.532], [8.846, 5.205, 11.967], [6.633, 6.939, 7.328], [2.712, 8.212, 9.288], [5.746, 5.693, 6.84], [6.912, 2.648, 16.196], [9.728, 3.36, 6.021], [9.211, 9.608, 10.641], [1.561, 3.53, 14.414], [7.892, 8.933, 8.378], [2.678, 0.371, 10.901], [4.562, 0.267, 6.45], [6.863, 2.815, 7.516], [6.03, 6.443, 11.217], [1.81, 2.568, 11.95], [6.539, 2.081, 12.016], [6.483, 7.398, 10.006], [1.737, 2.535, 6.117], [1.404, 1.349, 7.193], [3.181, 6.99, 6.696], [0.769, 6.146, 10.022], [0.522, 5.616, 8.525], [4.098, 9.515, 7.317], [9.594, 9.964, 12.21], [4.079, 7.986, 14.806], [2.936, 9.624, 8.468], [5.341, 8.984, 8.206], [10.031, 4.957, 6.146], [0.421, 0.425, 12.126], [1.696, 6.51, 6.295], [1.365, 1.276, 11.109], [3.716, 8.465, 10.522], [3.068, 6.902, 12.62], [3.284, 7.019, 8.33], [5.412, 4.876, 8.202], [3.932, 9.926, 11.211], [0.608, 1.619, 9.712], [4.677, 5.625, 10.867], [1.871, 3.975, 6.885], [3.766, 2.098, 13.838], [6.883, 3.196, 5.921], [3.289, 5.568, 11.711], [2.604, 3.091, 13.276], [3.531, 8.483, 6.194], [3.497, 4.341, 12.737], [0.426, 2.668, 5.161], [4.226, 7.886, 13.192], [5.512, 3.273, 8.316], [0.095, 1.511, 8.148], [9.93, 5.841, 10.907], [7.286, 5.458, 11.521], [2.013, 5.384, 10.745], [5.301, 7.52, 17.583], [6.562, 4.777, 5.792], [5.262, 0.169, 10.736], [8.479, 0.428, 12.916], [8.53, 10.175, 9.228], [9.449, 0.382, 8.051], [4.343, 6.039, 6.116], [8.344, 2.953, 5.313], [6.252, 1.44, 10.577], [5.541, 2.666, 9.788], [5.63, 7.294, 12.555], [0.892, 5.282, 6.987], [4.426, 1.811, 6.074], [4.299, 2.592, 7.497], [5.72, 2.302, 5.226], [7.431, 1.873, 22.409], [0.583, 3.028, 18.812], [2.178, 0.729, 22.828], [0.36, 8.223, 18.687], [3.93, 1.88, 22.409], [5.73, 9.461, 19.223], [9.287, 0.201, 17.002], [2.175, 5.983, 22.836], [0.427, 3.133, 20.83], [9.178, 8.423, 22.778], [5.303, 4.374, 19.003], [0.445, 6.366, 17.814], [3.69, 3.228, 18.468], [5.682, 0.729, 22.832], [3.795, 9.789, 16.97], [5.304, 2.427, 16.597], [2.311, 1.984, 19.2], [3.972, 1.015, 15.555], [9.217, 9.595, 18.973], [0.425, 5.658, 21.022], [3.925, 7.133, 22.406], [2.294, 8.708, 15.884], [9.178, 9.79, 21.3], [5.7, 5.397, 17.242], [7.439, 8.246, 18.729], [5.618, 10.462, 15.082], [9.059, 5.532, 17.702], [9.169, 7.141, 19.054], [9.175, 5.981, 22.839], [0.427, 1.876, 22.409], [5.679, 9.794, 21.303], [7.59, 9.18, 16.957], [5.677, 5.985, 22.836], [2.097, 9.42, 19.19], [7.253, 6.285, 18.144], [2.612, 2.098, 16.687], [7.43, 0.408, 21.011], [5.677, 3.171, 22.783], [9.179, 3.168, 22.792], [2.177, 9.797, 21.3], [2.174, 8.424, 22.772], [0.427, 8.384, 20.819], [7.428, 7.13, 22.408], [0.427, 0.411, 21.014], [9.177, 4.54, 21.317], [7.437, 3.131, 20.83], [5.674, 8.425, 22.778], [2.647, 7.414, 17.509], [3.928, 8.385, 20.82], [7.063, 2.705, 14.542], [1.894, 5.571, 16.751], [3.728, 4.775, 16.87], [9.11, 6.636, 15.769], [5.913, 8.653, 15.838], [2.166, 4.51, 18.929], [7.432, 8.38, 20.822], [3.927, 5.657, 21.023], [2.359, 10.393, 14.877], [3.931, 0.411, 21.016], [5.678, 4.545, 21.314], [2.18, 3.17, 22.784], [10.466, 1.334, 18.077], [9.407, 4.237, 19.146], [7.21, 8.409, 14.365], [0.426, 7.132, 22.406], [6.097, 6.236, 15.404], [3.962, 8.645, 18.67], [9.176, 0.724, 22.83], [0.476, 9.191, 16.835], [7.43, 5.657, 21.022], [2.175, 4.544, 21.312], [3.93, 3.133, 20.827], [0.447, 3.981, 16.855], [10.213, 7.257, 14.364], [1.821, 0.559, 18.177], [8.07, 2.265, 13.041], [0.958, 2.465, 15.806], [7.344, 4.14, 16.774], [1.375, 6.943, 15.126], [0.7, 0.172, 14.106], [6.918, 10.132, 13.702], [9.052, 3.65, 12.332], [7.637, 6.642, 14.605], [10.279, 1.136, 15.41], [5.431, 2.927, 13.338], [4.095, 9.453, 12.747], [8.984, 6.163, 13.31], [7.832, 1.497, 16.819]]}, "structure_after_r2SCAN": {"cell_angstrom": [10.5, 10.5, 28.0], "elements": "O O O O O Si Si O Si Si Si Si O O O O O O Si O O O Si O Si Si O Si Si O O O O O O Si O O O O Si O O O O Si Si Si O O O Si Si Si O O O O O O O Si O O O Si O O Si Si O O Hf Hf O Hf Hf O Hf O O O O O Hf O O O O Hf O O Hf Hf Hf Hf Hf O Hf O O Hf Hf O O O O O O O O Hf O O Hf O Hf O O O O O Hf O O Hf O O O O O Hf O O O O Hf O Hf O O O Hf O O Ga Li Ga Ga O O Li Li O Ga O Li O O O", "tags": "1110001010101101001111000100110001011100111010110101001111011100011100002121211222111211111221211111222121112222222222212111111221222111211212221111111111111111", "positions_angstrom": [[7.497, 0.85, 9.722], [1.226, 7.77, 9.807], [10.166, 8.927, 13.219], [3.056, 2.138, 5.283], [9.836, 2.84, 7.576], [6.588, 8.017, 8.532], [8.85, 5.271, 11.955], [6.633, 6.939, 7.328], [2.709, 8.217, 9.281], [5.746, 5.693, 6.84], [6.895, 2.896, 16.183], [9.728, 3.36, 6.021], [9.231, 9.678, 10.639], [1.479, 3.564, 14.131], [7.892, 8.933, 8.378], [2.6, 0.259, 10.88], [4.562, 0.267, 6.45], [6.863, 2.815, 7.516], [6.039, 6.468, 11.207], [2.004, 2.633, 11.723], [6.555, 2.04, 12.032], [6.517, 7.442, 10.021], [1.737, 2.535, 6.117], [1.404, 1.349, 7.193], [3.181, 6.99, 6.696], [0.76, 6.186, 10.008], [0.522, 5.616, 8.525], [4.098, 9.515, 7.317], [9.612, 10.086, 12.2], [4.133, 8.157, 14.79], [2.936, 9.624, 8.468], [5.341, 8.984, 8.206], [10.031, 4.957, 6.146], [0.389, 0.619, 12.119], [1.696, 6.51, 6.295], [1.399, 1.313, 11.058], [3.738, 8.45, 10.496], [3.099, 6.995, 12.627], [3.284, 7.019, 8.33], [5.412, 4.876, 8.202], [3.936, 9.925, 11.16], [0.616, 1.643, 9.682], [4.67, 5.712, 10.804], [1.871, 3.975, 6.885], [3.811, 2.216, 13.72], [6.883, 3.196, 5.921], [3.309, 5.679, 11.692], [2.644, 3.168, 13.124], [3.531, 8.483, 6.194], [3.549, 4.451, 12.694], [0.426, 2.668, 5.161], [4.288, 7.947, 13.197], [5.512, 3.273, 8.316], [0.095, 1.511, 8.148], [9.916, 5.872, 10.858], [7.285, 5.476, 11.503], [2.014, 5.48, 10.756], [5.38, 7.87, 17.475], [6.562, 4.777, 5.792], [5.21, 0.23, 10.629], [8.489, 0.518, 12.916], [8.524, 10.187, 9.224], [9.449, 0.382, 8.051], [4.343, 6.039, 6.116], [8.344, 2.953, 5.313], [6.255, 1.462, 10.569], [5.568, 2.719, 9.804], [5.664, 7.28, 12.57], [0.892, 5.282, 6.987], [4.426, 1.811, 6.074], [4.299, 2.592, 7.497], [5.72, 2.302, 5.226], [7.512, 2.247, 22.277], [0.666, 3.352, 18.681], [2.26, 1.103, 22.696], [0.424, 8.573, 18.582], [4.012, 2.253, 22.276], [5.802, 9.83, 19.079], [9.322, 0.507, 16.901], [2.256, 6.357, 22.704], [0.509, 3.506, 20.698], [9.26, 8.796, 22.646], [5.38, 4.728, 18.905], [0.493, 6.715, 17.726], [3.84, 3.521, 18.337], [5.764, 1.103, 22.7], [3.803, 10.093, 16.859], [5.294, 2.625, 16.626], [2.411, 2.338, 19.06], [3.972, 1.232, 15.488], [9.28, 9.955, 18.849], [0.507, 6.032, 20.89], [4.007, 7.507, 22.274], [2.334, 8.943, 15.796], [9.26, 10.164, 21.167], [5.77, 5.754, 17.142], [7.503, 8.594, 18.612], [5.65, 10.723, 14.969], [9.126, 5.891, 17.612], [9.228, 7.503, 18.962], [9.257, 6.355, 22.707], [0.509, 2.25, 22.277], [5.761, 10.168, 21.171], [7.697, 9.465, 16.799], [5.759, 6.359, 22.703], [2.17, 9.792, 19.061], [7.327, 6.624, 18.051], [2.596, 2.36, 16.511], [7.512, 0.782, 20.879], [5.759, 3.545, 22.651], [9.26, 3.541, 22.659], [2.259, 10.17, 21.168], [2.256, 8.798, 22.64], [0.508, 8.758, 20.687], [7.51, 7.504, 22.276], [0.508, 0.785, 20.881], [9.259, 4.914, 21.184], [7.519, 3.504, 20.698], [5.756, 8.799, 22.646], [2.728, 7.708, 17.48], [4.01, 8.759, 20.688], [7.026, 2.878, 14.523], [2.002, 5.845, 16.8], [3.849, 5.046, 16.738], [9.136, 6.897, 15.659], [6.013, 8.943, 15.714], [2.252, 4.848, 18.75], [7.514, 8.754, 20.69], [4.008, 6.031, 20.891], [2.394, 10.574, 14.735], [4.013, 0.785, 20.884], [5.759, 4.919, 21.182], [2.261, 3.544, 22.651], [10.555, 1.671, 17.917], [9.495, 4.571, 19.012], [7.221, 8.671, 14.178], [0.508, 7.506, 22.273], [6.178, 6.528, 15.308], [4.028, 8.99, 18.567], [9.258, 1.098, 22.697], [0.525, 9.482, 16.71], [7.511, 6.031, 20.89], [2.256, 4.917, 21.18], [4.011, 3.507, 20.694], [0.525, 4.3, 16.705], [10.301, 7.408, 14.302], [1.897, 0.914, 18.032], [8.084, 2.344, 13.088], [0.941, 2.74, 15.678], [7.318, 4.409, 16.684], [1.451, 7.152, 15.079], [0.708, 0.412, 14.069], [6.767, 10.35, 13.45], [9.047, 3.726, 12.35], [7.685, 6.917, 14.454], [10.228, 1.424, 15.281], [5.457, 3.054, 13.261], [4.222, 9.499, 12.685], [9.019, 6.309, 13.229], [7.844, 1.785, 16.834]]}, "run_times": ["melt and quench of 2 cells with the learned potential PET-MAD, 64 runs (160 atoms): 3,092 to 6,317 s each on 4 vCPUs (AMD EPYC, Intel Xeon).", "r²SCAN relaxation, 128 runs (160 atoms): 94 to 675 s each on 16 vCPUs (AMD EPYC, Intel Xeon).", "HSE06 single point, 4 runs (160 atoms): 408 to 799 s each on 16 vCPUs (AMD EPYC, Intel Xeon)."]}